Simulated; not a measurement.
{"formula": "GdPt4In", "space_group": "F-43m", "property": "phonon-limited electrical resistivity", "method": {"name": "An attempt at harmonic phonons and their coupling to each spin's electrons by linear response in PBEsol, without spin–orbit coupling", "program": "dft", "known_error": "It leaves out magnons and disorder of the spins, and in our tests it gave 0.24 to 0.79 times the measured resistivities of seven magnets that are ordered at 300 K, and Fe's current a polarisation of 21%, against 77% measured in a film (arXiv:2412.20531), but no crystal in those tests has f electrons among its bands."}, "notes": ["It's in PBEsol since we don't run r²SCAN's linear response on magnets.", "The remaining notes are on the crystal's structure and ground state.", "r²SCAN can choose the wrong magnetic order in a metal."], "caution": "The crystal's structure or ground state is in some doubt; see the notes after the results.", "values": {"resistivity_300K_microohm_cm": null}, "structure": {"cell": {"a": 7.606}, "sites": [["Gd", "4a", 0, 0, 0], ["Pt", "16e", 0.6245, 0.6245, 0.6245], ["In", "4c", 0.25, 0.25, 0.25]], "relaxed_in": "r²SCAN", "starting_structure": "a calculated one from the Materials Project"}, "ground_state": {"method": "r²SCAN", "program": "dft", "energy_above_hull_meV_per_atom": 9, "magnetic_order": "ferromagnetic", "kind_of_order_is_decided_in_this_method": false}, "notes_on_the_results": {"notes": ["No value is given. In PBEsol it has an imaginary harmonic phonon, of 4.2i meV at Γ. In this magnetic order the crystal may distort, or be held by its atoms' own motion, or the functional may be wrong. A mode this small can also come from too few k-points. Over the three modes of that frequency, Pt has 100% of the atoms' mean square displacement. Of the mean square motion between Pt and its nearest neighbours (Pt), nearly all is across the bonds. The run stops at the first phonon past about 2.5i meV, so any that it hadn't reached may be more strongly imaginary. For the linear response, the crystal was first relaxed again in PBEsol, where its volume is 2.0% smaller. The moments within its atoms' spheres are 2% below the ground state's, and its net moment is 6.97 μB per formula unit, against the ground state's 7.09. PBEsol treats the f electrons of Gd as ordinary band electrons, which is wrong where they are nearly localised.", "The remaining notes are on the crystal's structure and ground state.", "The magnetic order is undecided, since the lowest states are too close to rank with confidence."]}, "run_times": {"this_property": ["PBEsol single point, 2 runs (6 atoms, spin-polarised): 7 s (5×5×5 k-mesh) and 15 s (9×9×9 k-mesh) on 4 vCPUs.", "PBEsol relaxation (6 atoms, 7×7×7 k-mesh, spin-polarised, 5 steps): 16 s on 4 vCPUs (Intel Xeon).", "PBEsol DFPT electron–phonon coupling with its ground state and Boltzmann resistivity, stopped early after an imaginary phonon (6 atoms, 432 k-points, 16-point q-mesh, spin-polarised): 49 s on 60 vCPUs (Intel Xeon).", "Together these used 52 vCPU-minutes."]}}